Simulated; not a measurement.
{"formula": "Ta2RuPtSn2", "space_group": "I-42d", "property": "point defect", "of": {"defect": "N on Sn's site"}, "method": {"name": "r²SCAN supercell at one k-point, searched from several starting structures in PBEsol, corrected for its size, and set against HSE06's band edges", "program": "VASP 6.6.1, with our DFT code for the band edges and the permittivity, and pydefect 0.10.1 for the correction"}, "notes": ["Charges from +1 to −3 were calculated, in a supercell of 60 atoms whose images lie 11.6 Å apart. There, at one mean-value k-point, away from Γ, VASP relaxed 21 defect structures with PBEsol, and then, with r²SCAN, the best at each charge that the defect held. A relaxation stops, often at its first step in the second functional, once it is predicted to gain under 4 meV more in the first or 8 meV in the second, and that gain is counted. One that runs out of steps may have up to 50 meV left. The size correction (after Kumagai and Oba) uses a static permittivity of 27 to 28 by axis.", "This method has missed carriers that trap themselves on low-spin Co in its oxides, so it may miss one on Pt and Ru here, and a level near a band edge may in truth be deeper.", "N₂ is taken as no richer than at 1000 K and 1 bar, and all else is at 0 K.", "The remaining notes are on the crystal's structure and ground state.", "In an intermetallic compound, boride, carbide or silicide of a transition metal, the gap in r²SCAN can be too wide as well as too narrow."], "caution": "Some of these results are doubtful; see the notes after them.", "structure": {"cell": {"a": 6.205, "c": 12.374}, "sites": [["Ta", "8d", 0.2424, 0.25, 0.125], ["Ru", "4a", 0, 0, 0], ["Pt", "4b", 0, 0, 0.5], ["Sn", "8d", 0.7547, 0.25, 0.125]], "relaxed_in": "r²SCAN", "starting_structure": "a calculated one from the Open Quantum Materials Database"}, "values": {"host_band_gap_eV": 1.44, "stable_charges": [1, 0, -1, -2, -3], "transition_levels": [{"charges": "+1/0", "above_valence_band_eV": 0.24, "below_conduction_band_eV": 1.21}, {"charges": "0/-1", "above_valence_band_eV": 0.39, "below_conduction_band_eV": 1.06}, {"charges": "-1/-2", "above_valence_band_eV": 0.9, "below_conduction_band_eV": 0.55}, {"charges": "-2/-3", "above_valence_band_eV": 1.05, "below_conduction_band_eV": 0.39}], "formation_energy_with_fermi_level_at_valence_band_top_eV": {"+1": 5.87, "0": 6.11, "-1": 6.5, "-2": 7.39, "-3": 8.45}, "formation_energy_with_fermi_level_in_mid_gap_eV": 5.77, "growth_for_these_energies": {"favours_the_defect": "most", "chemical_potentials_from_elements_at_0_K_eV": {"N": -2.25, "Sn": -0.23}, "in_equilibrium_with": ["solid Ta₂Ru₃Sn₂ from OQMD", "solid TaN from the Materials Project", "solid PtSn from the Materials Project", "solid TaPt₂ from the Materials Project"]}, "unpaired_electrons": {"+1": 0, "0": 1, "-1": 0, "-2": 1, "-3": 0}, "capture_of_a_carrier": {"charge_before": -2, "captures": "hole", "zero_phonon_line_eV": 0.9, "relaxation_energy_eV": 0.1, "mean_phonon_energy_meV": null, "huang_rhys_factor": null, "classical_barrier_to_nonradiative_capture_eV": null, "emission_peak_if_radiative_eV": 0.79, "emission_width_at_300_K_eV": 0.17}}, "ground_state": {"method": "r²SCAN", "program": "our DFT code", "energy_above_hull_meV_per_atom": 0, "magnetic_order": "none"}, "notes_on_the_results": {"notes": ["Aligned by the mean electrostatic potential, HSE06's valence-band top lies 0.24 eV below r²SCAN's, and its conduction-band bottom 0.15 eV above r²SCAN's, whose gap is 1.05 eV with the supercell's settings. These values leave out spin–orbit coupling, which narrows the ground state's gap by 0.05 eV. Unless it is said below, a deep level stays put while those edges move, so its depth changes by that edge's shift.", "At a charge of +1 and 0 the hole has a wide orbital made of the band's own states, so that hole's energy is counted from the valence-band top, and moves with it from r²SCAN to HSE06.", "At a charge of +1, it has 1 Ru at 2.00 Å and 2 Ta at 2.01 to 2.04 Å, where Sn had 2 Ru at 2.67 Å, 2 Pt at 2.70 Å and 6 Ta at 3.03 to 3.18 Å (of which 4 Ta are now 3.47 to 4.70 Å away, 1 Ru is now 3.13 Å away and 2 Pt are now 3.20 to 4.34 Å away), and lies 1.9 Å off the site. At a charge of 0, with one unpaired electron and 34% of the atoms' spin on three Ta and one Ru, it has 2 Ta at 2.01 Å and 1 Ru at 2.01 Å, where Sn had 2 Ru at 2.67 Å, 2 Pt at 2.70 Å and 6 Ta at 3.03 to 3.18 Å (of which 4 Ta are now 3.44 to 4.64 Å away, 1 Ru is now 3.12 Å away and 2 Pt are now 3.18 to 4.34 Å away), and lies 1.9 Å off the site. At a charge of −1, it has 2 Ta at 2.00 Å and 1 Ru at 2.04 Å, where Sn had 2 Ru at 2.67 Å, 2 Pt at 2.70 Å and 6 Ta at 3.03 to 3.18 Å (of which 4 Ta are now 3.39 to 4.58 Å away, 1 Ru is now 3.07 Å away and 2 Pt are now 3.16 to 4.32 Å away), and lies 1.8 Å off the site. At a charge of −2, with one unpaired electron and 49% of the atoms' spin on four Ta, it has 2 Ta at 1.98 to 2.01 Å and 1 Ru at 2.04 Å, where Sn had 2 Ru at 2.67 Å, 2 Pt at 2.70 Å and 6 Ta at 3.03 to 3.18 Å (of which 4 Ta are now 3.32 to 4.56 Å away, 1 Ru is now 3.10 Å away and 2 Pt are now 3.18 to 4.30 Å away), and lies 1.8 Å off the site. At a charge of −3, it has 3 Ta at 1.96 to 3.23 Å and 1 Ru at 2.06 Å, where Sn had 2 Ru at 2.67 Å, 2 Pt at 2.70 Å and 6 Ta at 3.03 to 3.18 Å (of which 3 Ta are now 3.87 to 4.53 Å away, 1 Ru is now 3.11 Å away and 2 Pt are now 3.19 to 4.28 Å away), and lies 1.8 Å off the site.", "At a charge of −2 the defect can capture a hole from the valence-band top, which frees 0.90 eV. The atoms then move, by 1.9 amu^½ Å in mass-weighted distance, and give 0.10 eV to phonons, so the emission peaks at 0.79 eV. Of that relaxation, 0.03 eV is the correction for the cell's size, mostly for the ions' polarisation beyond it. The motion and its forces are only those within the cell. They relax too little within the cell for the phonons' energy to be told from noise, but by a classical estimate the band is 0.17 eV wide at half its height at 300 K. As it came, that energy is 18 meV, for a Huang–Rhys factor of 5.6, which is only for information. The two states' parabolas cross 1.5 eV up, which is the classical barrier to capture without light. Any error in HSE06's gap passes into these energies. With so little relaxation the barrier can't be told from noise either. In our tests in GaN, this method's emission peaks were 0.15 to 0.9 eV too low.", "The charges 0 and −2 are stable by 0.08 eV at most, which is within this method's error, so they may not all be stable. Only the nearest neighbours are listed, so longer bonds may be left out."], "on_the_method": {"known_error": "Twenty donors' levels were 0.15 eV from measured ones on average, but the seven deeper than 0.1 eV were 0.4 off and the worst 1.4; formation energies were 0.5 eV off for Schottky and Frenkel pairs, nearly all in halides, and a like calculation of neutral oxygen vacancies was 0.8 eV off."}}, "run_times": {"this_property": ["Our DFT code, r²SCAN single point (12 atoms, 36 k-points): 12 s on 4 vCPUs (Intel Xeon).", "Our DFT code, HSE06 single point with band energies (12 atoms, 75 k-points, bands at 4 k-points): 81 s on 16 vCPUs (AMD EPYC).", "Our DFT code, r²SCAN single point with band energies (12 atoms, 75 k-points, bands at 4 k-points): 10 s on 4 vCPUs (Intel Xeon).", "Our DFT code, r²SCAN DFPT Γ-point phonons, permittivity and Born charges with their ground state (12 atoms, 5×5×5 k-mesh, further k-points of its own for the field's response): 80 s on 16 vCPUs (AMD EPYC).", "pydefect, finite-size charge corrections, 26 runs: 2 to 3 s each on 4 vCPUs (AMD EPYC), summing to 58 s.", "Its runs, timed or not, include those on the perfect crystal, and any on an element, but not those behind its hull of competing phases."]}}